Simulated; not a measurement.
{"formula": "SnV3O8", "space_group": "Cm", "property": "effective masses", "method": {"name": "r²SCAN+U without spin–orbit coupling or phonons, as the bare bands' conductivity masses, averaged over each edge's carriers at 300 K", "program": "The DFT code and BoltzTraP2 26.3.1"}, "notes": ["A carrier's mass is the harmonic mean over directions.", "The distance to the next band is the least at one k-point, among the states within 0.1 eV of the edge.", "A density-of-states mass is that of one band with both spins which would hold as many carriers.", "The moments are held in their order, which a real crystal may have lost at 300 K. Another order, even of nearly the same energy, can halve or double a heavy mass.", "Values are capped at 50 mₑ. A heavier mass is only rough, and the interpolation's noise can make it far too light.", "These masses can depend strongly on the U, and with the same U two codes differed by a quarter in one of our tests. Real carriers in such a crystal may hop as small polarons, which are left out.", "Coordinates of k are in the reciprocal axes of the conventional cell.", "The remaining notes are on the crystal's structure and ground state.", "Another structure of this formula, one from Alexandria in space group P2, lies 34 meV per atom below the crystal.", "r²SCAN+U can choose the wrong magnetic order, or give one to a crystal that really has none.", "A U can give moments to a compound with one d electron that really has none, as it does the metal SrVO₃, and VO₂, whose ions really pair."], "caution": "Some of these results are doubtful; see the notes after them.", "values": {"electron_mass_mₑ": 4.7, "electron_masses_by_direction_mₑ": {"at 2° from the normal to the ab plane": 3.0, "along b": 3.9, "at 2° from a": 19}, "electron_density_of_states_mass_mₑ": 5.2, "effective_density_of_conduction_states_at_300_K_per_cm3": 3e+20, "conduction_bottom_at": "near k = (1, 0.13, −0.5)", "distance_to_the_next_conduction_band_of_its_spin_eV": 0.35, "distance_to_the_conduction_bottom_of_the_other_spin_eV": 1.21, "hole_mass_mₑ": 13, "hole_masses_by_direction_mₑ": {"along b": 4.7, "at 29° from the normal to the bc plane": "over 50", "at 29° from c": "over 50"}, "hole_density_of_states_mass_mₑ": 10, "effective_density_of_valence_states_at_300_K_per_cm3": 8.3e+20, "valence_top_at": "zone-boundary point k = (0.5, 0.5, 0)", "distance_to_the_next_valence_band_of_its_spin_eV": 0.33, "distance_to_the_valence_top_of_the_other_spin_eV": 1.97}, "structure": {"cell": {"a": 12.307, "b": 3.791, "c": 6.545, "beta": 106.84}, "sites": [["Sn", "2a", 0, 0, 0], ["V", "2a", 0.0944, 0, 0.5821], ["V", "2a", 0.2945, 0, 0.9744], ["V", "2a", 0.3952, 0, 0.563], ["O", "2a", 0.0702, 0, 0.3142], ["O", "2a", 0.1415, 0, 0.9175], ["O", "2a", 0.2566, 0, 0.6703], ["O", "2a", 0.337, 0, 0.3041], ["O", "2a", 0.4577, 0, 0.9442], ["O", "2a", 0.5587, 0, 0.5998], ["O", "2a", 0.8306, 0, 0.0026], ["O", "2a", 0.938, 0, 0.6419]], "relaxed_in": "r²SCAN+U (U = 1 eV on V)", "starting_structure": "a calculated one from the Alexandria database"}, "ground_state": {"method": "r²SCAN+U", "program": "dft", "energy_above_hull_meV_per_atom": 71, "magnetic_order": "ferromagnetic"}, "notes_on_the_results": {"notes": ["Holes, whose edge lies at the zone-boundary point k = (0.5, 0.5, 0): 4.67 mₑ along b, 67 at 29° from the normal to the bc plane and 100 at 29° from c, with a harmonic mean of 12.6. Their density-of-states mass, that of one band with both spins which would hold as many carriers as all their valleys do, is 10.3 mₑ. At the edge's own wavevector, the next band of its spin lies 0.52 eV lower. Among the states within 0.1 eV of the edge, that vertical distance falls to about 0.33 eV. The other spin's edge lies about 1.97 eV lower.", "HSE06 puts the conduction bottom at zone-boundary point k = (1, 0, −0.5), so the electrons' masses may differ from these.", "HSE06 puts the valence top at zone-boundary point k = (1, 0, −0.5), so the holes' masses may differ from these.", "The gap of these bands, 0.49 eV, is well under HSE06's, 1.34, but HSE06 can overstate the gaps of such compounds, so either may be the nearer.", "The real crystal may be a metal, without these band edges."], "on_the_method": {"known_error": "We have no test on magnets or on bands as narrow as its electrons' and holes', whose masses depend strongly on the functional and the U, and whose real carriers often hop as small polarons."}}, "run_times": {"this_property": ["r²SCAN+U single point with band energies, 6 runs (12 atoms, 270 k-points, spin-polarised): from 15 s (bands at 1 k-point) to 43 s (bands at 320 k-points) on 16 vCPUs (AMD EPYC), summing to 2.8 min.", "BoltzTraP2, band interpolation and Boltzmann transport (12 atoms, 4 bands, 561 irreducible k-points): 7 s on 4 vCPUs (Intel Xeon).", "Together these used 46 vCPU-minutes."]}}